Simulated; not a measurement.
{"formula": "SrCaCu2O4", "space_group": "I4/mmm", "property": "effective masses", "method": {"name": "r²SCAN without spin–orbit coupling or phonons, as the bare bands' conductivity masses, averaged over each edge's carriers at 300 K", "program": "The DFT code and BoltzTraP2 26.3.1", "known_error": "We have no test on magnets, whose masses depend strongly on the functional."}, "notes": ["A carrier's mass is the harmonic mean over directions.", "The distance to the next band is the least at one k-point, among the states within 0.1 eV of the edge.", "The moments are held in their order, which a real crystal may have lost at 300 K. Another order, even of nearly the same energy, can halve or double a heavy mass.", "Values are capped at 50 mₑ. A heavier mass is only rough, and the interpolation's noise can make it far too light.", "Coordinates of k are in the reciprocal axes of the conventional cell.", "The remaining notes are on the crystal's structure and ground state.", "r²SCAN can choose the wrong magnetic order, or give one to a crystal that really has none."], "caution": "Some of these results are doubtful; see the notes after them.", "structure": {"cell": {"a": 5.484, "c": 6.623}, "sites": [["Sr", "2a", 0, 0, 0], ["Ca", "2b", 0, 0, 0.5], ["Cu", "4d", 0, 0.5, 0.25], ["O", "8f", 0.25, 0.25, 0.25]], "relaxed_in": "r²SCAN", "starting_structure": "a calculated one from the Alexandria database"}, "values": {"electron_mass_mₑ": 0.76, "electron_masses_by_direction_mₑ": {"in the ab plane": 0.54, "along c": 4.9}, "electron_density_of_states_mass_mₑ": 1.7, "effective_density_of_conduction_states_at_300_K_per_cm3": 5.4e+19, "conduction_bottom_at": "zone-boundary point k = (0.5, 0.5, 0.5)", "distance_to_the_next_conduction_band_of_its_spin_eV": 4.15, "hole_mass_mₑ": 0.46, "hole_masses_by_direction_mₑ": {"in the ab plane": 0.31, "along c": "over 50"}, "hole_density_of_states_mass_mₑ": 3.8, "effective_density_of_valence_states_at_300_K_per_cm3": 1.9e+20, "valence_top_at": "zone-boundary point k = (0.5, 0, 0.5)", "distance_to_the_next_valence_band_of_its_spin_eV": 0.98}, "ground_state": {"method": "r²SCAN", "program": "dft", "energy_above_hull_meV_per_atom": 26, "magnetic_order": "antiferromagnetic"}, "notes_on_the_results": {"notes": ["Holes, whose edge lies at the zone-boundary point k = (0.5, 0, 0.5): 0.31 mₑ in the ab plane and 490 along c, with a harmonic mean of 0.46. Their density-of-states mass, with all bands and valleys, is 3.84 mₑ. At the edge's own wavevector, the next band of its spin lies 1.25 eV lower. Among the states within 0.1 eV of the edge, that vertical distance falls to about 0.98 eV.", "The gap of these bands, 0.16 eV, is well under HSE06's, 2.27, but HSE06 can overstate the gaps of such compounds, so either may be the nearer.", "The remaining notes are on the crystal's structure and ground state.", "Without a U, the gap in r²SCAN of a compound with moments on an open d shell can be several times too narrow."]}, "run_times": {"this_property": ["r²SCAN single point with band energies (8 atoms, 384 k-points, bands at 59 k-points, spin-polarised): 25 s on 4 vCPUs (AMD EPYC).", "r²SCAN single point with band energies, 5 runs (8 atoms, 384 k-points, spin-polarised): from 16 s (bands at 208 k-points) to 27 s (bands at 261 k-points) on 16 vCPUs (AMD EPYC), summing to 1.8 min.", "BoltzTraP2, band interpolation and Boltzmann transport (8 atoms, 4 bands, 743 irreducible k-points): 42 s on 4 vCPUs (AMD EPYC).", "Together these used 33 vCPU-minutes."]}}